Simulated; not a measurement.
{"formula": "Na4Ac3NpS8", "space_group": "R-3m", "property": "relaxed structure and formation energy", "method": {"name": "r²SCAN+rVV10", "program": "dft", "known_error": "On compounds of Pa to Cm in our tests, with or without rVV10, it missed over 50 measured formation enthalpies by 0.07 to 0.08 eV per atom and 147 volumes by 2.2% on average."}, "notes": ["A learned potential took the relaxation's first steps, and DFT finished it. No distortion of lower symmetry was looked for, except any that an order of spins or orbitals brings, so the crystal may be unstable against one.", "The values with spin–orbit coupling rest on a further run, with no atom moved and the spins started along c. All the others leave it out. With Pa to Cm we haven't tested the coupling's effect on the formation energy against measurement, and it can differ much between functionals and between programs.", "The hull is built from a list of measured and predicted phases of these elements, in the same method. Most of those were relaxed by a learned potential and then loosely by DFT, which in a few left the potential's cell as it was.", "In our tests the cohesive energies of Th to Cm missed by up to 1 eV per atom.", "A label such as Na1 counts that element's sites, in the structure's order.", "The formation energy is relative to bcc Na, fcc Ac, α-Np and orthorhombic S₈.", "Our list of phases has no other structure of this formula, so none was compared.", "A partly filled 5f shell has several states in r²SCAN, and a calculation can end in one that is up to 0.1 eV per atom above the lowest, with another gap and another ranking of the magnetic orders.", "The moments on neptunium are the spins alone, without the orbital moment, which opposes the spin and is usually as large or larger. The real moments on neptunium, and their order, may be quite different, or they may vanish.", "Actinium and neptunium have no stable isotopes, so this crystal is radioactive.", "With spin–orbit coupling a gap in r²SCAN+rVV10 is usually too narrow, so it needn't be nearer the real one than the gap without.", "r²SCAN+rVV10 can choose the wrong magnetic order, or give one to a crystal that really has none."], "caution": "Some of these results are doubtful; see the notes after them.", "structure": {"cell": {"a": 8.569, "c": 19.736}, "sites": [["Na", "3a", 0, 0, 0], ["Na", "9e", 0.5, 0, 0], ["Ac", "9d", 0.5, 0, 0.5], ["Np", "3b", 0, 0, 0.5], ["S", "6c", 0, 0, 0.2494], ["S", "18h", 0.1607, 0.8393, 0.5802]], "relaxed_in": "r²SCAN+rVV10", "before_relaxation": {"source": "a calculated one from the Alexandria database", "space_group": "R-3m", "cell": {"a": 8.59, "c": 20.115}, "sites": [["Na", "3a", 0, 0, 0], ["Na", "9e", 0.5, 0, 0], ["Ac", "9d", 0.5, 0, 0.5], ["Np", "3b", 0, 0, 0.5], ["S", "6c", 0, 0, 0.2479], ["S", "18h", 0.1596, 0.8404, 0.5782]]}}, "values": {"formation_energy_eV_per_atom": -2.04, "energy_above_hull_meV_per_atom": 14, "cohesive_energy_eV_per_atom": 4.89, "band_gap_eV": 1.26, "density_g_per_cm3": 5.03, "volume_Å3_per_atom": 26.15, "magnetic_order": "ferromagnetic", "kind_of_order_is_decided_in_this_method": false, "net_moment_μB_per_formula_unit": 4.0, "formation_energy_with_spin_orbit_eV_per_atom": -2.026, "band_gap_with_spin_orbit_eV": 1.01, "dimensions_of_bonding": 3, "is_polar": false, "nearest_neighbours_Å": {"Np–S": 2.86, "Ac–S": 2.96, "Na–S": 2.97}, "neighbours": {"Na1": "6 S at 3.08 Å [NaS₆ octahedron]", "Na2": "6 S (4 at 2.97 and 2 at 2.98 Å) [NaS₆ octahedron]", "Ac": "6 S (2 at 2.96 and 4 at 2.98 Å) [AcS₆ octahedron, angles 84 to 96°]", "Np": "6 S at 2.86 Å [NpS₆ octahedron]", "S1": "3 Ac at 2.96 Å and 3 Na at 2.98 Å", "S2": "1 Np at 2.86 Å, 3 Na (2 at 2.97 and 1 at 3.08 Å) and 2 Ac at 2.98 Å"}, "lowest_mixture_of_other_formulas": [{"formula": "NaAcS2", "space_group": "I4_1/amd", "share_of_atoms": 0.75, "formation_energy_eV_per_atom": -2.11, "structure_is_by_analogy": true}, {"formula": "NaNpS2", "space_group": "R-3m", "share_of_atoms": 0.25, "formation_energy_eV_per_atom": -1.886, "structure_is_from": "OQMD"}], "energy_above_that_mixture_meV_per_atom": 14}, "notes_on_the_results": {"notes": ["Through its 6 S, Na1 shares edges with 6 Na and 6 Ac, and corners with 6 Np. Through its 6 S, Na2 shares edges with 6 Na, 4 Ac and 2 Np, and corners with 6 Ac. Through its 6 S, Ac shares edges with 6 Na, 4 Ac and 2 Np, and corners with 6 Na. Through its 6 S, Np shares edges with 6 Na and 6 Ac, and corners with 6 Na.", "The magnetic order is undecided, since the lowest states are too close to rank with confidence.", "The gap depends on the order: in r²SCAN+rVV10 and on the same k-points, another state, with opposed spins and no net moment, has a gap that is 0.07 eV wider.", "Whether the band gap is direct is left open, since the calculated cell is nearly 4 copies of a smaller one, whose bands it folds together. r²SCAN puts the filled 5f levels of neptunium too high and the empty ones too low, so the real gap may be much wider than r²SCAN's.", "A run with spin–orbit coupling can settle in several states, so it was started both afresh and from the saved density of a run without the coupling. The start from the density gives the values with the coupling, since it ended 96 meV per Np atom below the fresh start, which had a gap of 0.91 eV. These starts can't rule out a still lower state. Each run that read the density was on the DFT code, and its time includes a repeat of the run that saved it."]}, "run_times": {"relaxation_and_ground_state": ["The learned potential PET-OMat, first guess at the structure, which DFT may not use (16 atoms): 10 s on 4 vCPUs (AMD EPYC).", "r²SCAN+rVV10 single point, 3 runs (16 atoms, spin-polarised): from 79 s (16 k-points, light settings) to 1.9 min (3×3×3 k-mesh) on 4 vCPUs (Intel Xeon), summing to 4.8 min.", "r²SCAN+rVV10 single point, 7 runs (spin-polarised): from 28 s (16 atoms, 4×4×4 k-mesh, light settings) to 3.4 min (64 atoms, 16 k-points, light settings) on 16 vCPUs, summing to 8.6 min.", "r²SCAN+rVV10 relaxation (16 atoms, 3×3×3 k-mesh, spin-polarised, 6 steps): 97 s on 16 vCPUs (Intel Xeon).", "r²SCAN+rVV10 single point with band energies, 3 runs (16 atoms, spin-polarised): from 46 s (98 k-points, bands at 14 k-points) to 88 s (98 k-points, bands at 36 k-points) on 16 vCPUs (Intel Xeon), summing to 3.1 min.", "r²SCAN+rVV10+SOC single point with band energies, 2 runs (16 atoms, 16 k-points): 94 s (bands at 10 k-points) and 6.8 min (with a search for the band edges over many further k-points) on 16 vCPUs (Intel Xeon).", "r²SCAN+rVV10+SOC single point with band energies, 2 runs (16 atoms, 16 k-points): 10 min (bands at 10 k-points) and 18 min (with a search for the band edges over many further k-points) on 4 vCPUs (Intel Xeon).", "Together these used 8.0 vCPU-hours."]}}